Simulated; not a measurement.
{"property": "migration barrier, by several methods", "host": "HfO2", "host_structure": "monoclinic", "defect": "interstitial B", "charge": 3, "unpaired_electrons": 0, "definition": "The highest point of the lowest path that was found on which the guest can travel without end in at least one direction, counted from the defect's lowest form (a form is a relaxed local minimum), at a fixed charge and spin. As for diffusion in equilibrium, the path needn't pass through that form, though a guest that starts there has to get out of it first. The guest may take a host atom's site while that atom stays beside it (within 3.3 Å for the lowest form, unless the path has a lower one, and about 4.7 Å on the way, or 0.3 Å more in the larger cell). It leaves out the energy to form the defect, and any trapping at others. That path is r²SCAN's, for travel along [0 0 1]. A rough first look in r²SCAN tried the charges +3, +1 and −1. This one was taken as the lowest of those over part of the gap. It needn't be the stable one at a given Fermi level.", "in_every_method": "The structures are r²SCAN's, in fixed supercells on the host's r²SCAN lattice, and the other methods' values are at those. A method shares the doubts of those that it builds on. There is no zero-point, thermal or spin–orbit term, and the two functionals have no added dispersion term. The values are for supercells with no spin polarisation, and a state with opposite moments on two parts of the defect can be lower. A charged cell has a uniform background, and no correction, which would nearly cancel in a barrier.", "check_against_measurements": "The only measured barriers of interstitials in oxides were of H, Li and He in TiO₂, SnO₂ and In₂O₃. The methods agreed far better with each other than with those. The search can miss a lower form or path, which no later method would mend, and a measured barrier can include trapping or be along a harder direction.", "methods": [{"method": "r²SCAN", "program": "dft", "how": "Plane-wave PAW DFT, on the host's r²SCAN lattice, with the supercell fixed and all atoms free. Forms were relaxed from many starts and joined by climbing-image elastic bands, in r²SCAN at 420 eV, in 96 sites with one mean-value k-point. The search then went on from its low forms and hops in 240 sites with the Γ point. In all it took 153 relaxations and 138 bands in r²SCAN. r²SCAN's barrier is from single points on the deciding structures, at 520 eV with one mean-value k-point. Those runs were made earlier, and aren't among the times below.", "known_error": "It missed 5 measured barriers in oxides by 0.42 eV on average (at worst 1.16 too low).", "barrier_eV": 0.58}, {"method": "HSE06", "program": "dft", "how": "r²SCAN's value, plus the change from r²SCAN to HSE06 in self-consistent single points, in 96 sites at 520 eV with one mean-value k-point.", "known_error": "It missed 5 measured barriers in oxides by 0.44 eV on average (at worst 1.17 too low).", "barrier_eV": 0.7}, {"method": "RPA+ on r²SCAN's orbitals", "program": "dft", "how": "r²SCAN's value, plus the change from r²SCAN to exact exchange with random-phase correlation and a local short-range correction, evaluated once on r²SCAN's orbitals. That is for the whole cell of 96 sites at 500 eV, without the cores' correlation, at the one k-point (½, ½, 0).", "known_error": "It missed 5 measured barriers in oxides by 0.47 eV on average (at worst 1.16 too low). Another k-point moved its change by up to 0.24 eV in a test with a small gap, and by 0.03 or less in four others.", "barrier_eV": 0.54, "each_run_with_its_scf": ["33.3 minutes on 60 vCPUs, with 38 GiB", "75.3 minutes on 60 vCPUs, with 38 GiB"]}, {"method": "RPA+ on HSE06's orbitals", "program": "dft", "how": "HSE06's value, plus the change from HSE06 to exact exchange with random-phase correlation and a local short-range correction, evaluated once on HSE06's orbitals. That is for the whole cell of 96 sites at 500 eV, without the cores' correlation, at the one k-point (½, ½, 0).", "known_error": "It missed 5 measured barriers in oxides by 0.47 eV on average (at worst 1.16 too low). Other k-points moved its change by up to 0.05 eV in five hops in Si and Ge.", "barrier_eV": 0.56, "each_run_with_its_scf": ["47.7 minutes on 60 vCPUs, with 62 GiB", "69.5 minutes on 60 vCPUs, with 62 GiB"]}, {"method": "CCSD(T) embedded in RPA+", "program": "dft", "how": "The value in RPA+ on HSE06's orbitals, plus the change when coupled cluster with singles, doubles and perturbative triples replaces it for 40 electrons on and around 1 B and 5 O, in the same cell and at the same k-point. It keeps about 8 to 11 virtual natural orbitals for each occupied one, with an MP2 correction for more. The rest of the crystal stays in RPA+.", "known_error": "It missed 5 measured barriers in oxides by 0.46 eV on average (at worst 1.13 too low). A larger region or more virtual orbitals moved it by up to 0.03 eV in five simple closed-shell hops.", "barrier_eV": 0.59, "each_run_with_its_scf_and_rpa": ["69.4 minutes on 60 vCPUs, with 62 GiB", "153.2 minutes on 60 vCPUs, with 62 GiB"]}], "warnings_in_those_runs": {"correlation_precision": "With these settings, the correlated method runs partly below double precision."}, "structures": {"about": "r²SCAN's places in the smaller cell, in Å, of the atoms near the change, at the minimum and then at the saddle, where like atoms are paired by nearness. The saddle needn't lie beside the minimum, so the arrows needn't show a single hop, and an atom's periodic image may be nearer to the guest than the place that is shown. A star marks CCSD(T)'s region.", "unit_cell_ang": [[5.114, 0.0, 0.0], [0.0, 5.182, 0.0], [-0.871, 0.0, 5.223]], "supercell_ang": [[-1.741, 0.0, 10.446], [9.357, 0.0, 5.223], [-0.871, 10.363, 5.223]], "atoms": ["B* 0.00 0.00 0.00 → 0.22 0.82 -0.74", "O* 0.60 0.74 1.07 → 0.74 1.05 0.54", "O* 0.92 0.09 -1.21 → 1.02 -0.02 -1.52", "O* -1.35 0.38 -0.39 → -1.19 0.65 -0.73", "O* 0.11 -1.46 0.25 → 0.14 -1.71 0.15", "O* 0.58 2.57 -2.45 → 0.48 2.31 -2.14", "Hf 2.17 -0.77 0.49 → 1.95 -0.82 0.43", "Hf -0.69 -1.21 -1.95 → -0.70 -1.27 -1.87", "Hf -1.12 2.09 0.97 → -1.16 2.09 0.97", "Hf 2.30 1.52 -2.19 → 2.43 1.55 -2.23", "O 0.13 3.45 0.16 → 0.03 3.59 0.26", "O -1.29 0.36 -3.15 → -1.27 0.29 -3.24", "O -2.11 0.42 2.10 → -2.07 0.40 1.98", "O -2.08 -2.22 -0.79 → -2.17 -2.20 -0.76", "O 3.43 0.45 -0.58 → 3.39 0.43 -0.60", "O -2.19 2.90 -0.73 → -2.25 2.95 -0.71"]}, "run_times": ["r²SCAN single point, in the DFT code, 2 runs (97 atoms): 16 s each on 16 vCPUs (AMD EPYC).", "HSE06 single point, in the DFT code, 2 runs (97 atoms): 75 to 81 s each on 16 vCPUs (AMD EPYC).", "RPA+ single point on r²SCAN's orbitals, in the DFT code, 2 runs (97 atoms): 1,997 to 4,522 s each on 60 vCPUs (AMD EPYC, Intel Xeon).", "RPA+ single point on HSE06's orbitals, in the DFT code, 2 runs (97 atoms): 2,863 to 4,171 s each on 60 vCPUs (AMD EPYC, Intel Xeon).", "CCSD(T) within RPA+ single point on HSE06's orbitals, in the DFT code, 2 runs (97 atoms): 4,164 to 9,196 s each on 60 vCPUs (AMD EPYC, Intel Xeon)."]}